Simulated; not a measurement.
{"formula": "LiBr", "space_group": "Fm-3m", "property": "the electronic and static permittivities, Born charges and optical vibrations at Γ", "method": {"name": "the dielectric response, starting from the crystal as relaxed in HSEsol", "program": "our DFT code", "run_in": "HSEsol", "as_run": ["Our DFT code calculated the response to a field and the vibrations at Γ by perturbation theory in HSEsol, for the relaxed crystal."], "by_quantity": ["birefringence: HSEsol, of the electrons alone, at long wavelengths; in size", "refractive index: HSEsol, of the electrons alone, at long wavelengths"], "in_general": "Perturbation theory gives the electronic permittivity and, except in most magnets, the Born charges. Where it can't take the ground state's functional, another stands in. Harmonic vibrations give the ions' part. Against measurements, r²SCAN's electronic permittivity was typically 5% off (HSE06's 2%), at worst 31% high or 66% low, and the top frequency 3%. Across 120 crystals, r²SCAN's static permittivity was typically 4% off below 20, and 21% above. Our DFT code gives the electrons' response and force constants. A repeat uses VASP. Our own scripts take slopes where runs give only forces or Berry phases, impose symmetry and sum rules, find the modes, and apply Gonze and Lee's formulas."}, "notes": ["Our DFT code calculated the response to a field and the vibrations at Γ by perturbation theory in HSEsol, for the relaxed crystal."], "values": {"electronic_permittivity": 3.33, "static_permittivity": 13.2, "refractive_index": 1.826, "birefringence": 0, "lowest_optical_vibration_at_Γ_in_cm⁻¹": 172, "highest_vibration_at_Γ_without_the_longitudinal_shift_in_cm⁻¹": 172, "highest_vibration_at_Γ_with_the_longitudinal_shift_in_cm⁻¹": 342}, "structure": {"cell": {"a": 5.412}, "sites": [["Li", "4a", 0, 0, 0], ["Br", "4b", 0.5, 0.5, 0.5]], "relaxed_in": "HSEsol", "starting_structure": "a measured one from the Crystallography Open Database"}, "notes_on_the_results": {"notes": ["Electronic permittivity ε∞, with the ions held: 3.33. Well below the gap and above the vibrations, the mean gives a refractive index of 1.826.", "Born charges in e, as means over directions: Li +1.22, Br −1.22.", "Static permittivity, with the ions free and the cell held: 13.2. The ions' part comes from the vibration at 172 cm⁻¹, whose kinetic energy is 92% Li.", "Optical vibrations at Γ, without the longitudinal shift, in cm⁻¹: 172* (×3). Those marked * are infrared-active. With the field that a long polar wave brings, the highest frequency in any direction is 342 cm⁻¹."]}, "run_times": {"this_calculation": ["Our DFT code, HSEsol DFPT Γ-point phonons with their ground state (2 atoms, 6×6×6 k-mesh): 18 s on 16 vCPUs (Intel Xeon).", "Our DFT code, HSEsol single point (2 atoms, 4×4×4 k-mesh): 3 s on 16 vCPUs (Intel Xeon).", "Our DFT code, HSEsol DFPT permittivity and Born charges with their ground state (2 atoms, 4×4×4 k-mesh, 4×4×4 k-mesh for the field's response in a reduced basis, 4×4×4 k-mesh for the exact exchange in that response): 15 s on 16 vCPUs (Intel Xeon).", "Together these used 9.6 vCPU-minutes."]}}